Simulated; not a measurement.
{"formula": "KAs4O6Br", "space_group": "P6/mmm", "property": "lattice thermal conductivity", "of": {"temperature_K": 300}, "method": {"name": "the phonons' Boltzmann equation with three-phonon, four-phonon and isotope scattering, and wave-like tunnelling between branches, on forces from r²SCAN+rVV10", "program": "The DFT code, phono3py 4.13 and FourPhonon 1.3, with our own scripts for the force constants", "known_error": "In our test of r²SCAN+rVV10 near 300 K on 14 crystals of layers or chains, and none of molecules, it was typically a factor of 1.4 from the measured value, and mostly too high."}, "notes": ["The conductivity is a mean over directions, for the perfect lattice as it is at 0 K, whether or not that survives to this temperature.", "The force constants were fitted to the forces in 62 randomly displaced supercells, with Born charges found by perturbation theory with r²SCAN.", "Across weak bonds the value is the least sure: in three layered crystals, other random supercells moved it by 11 to 24%, and the ratio of the best direction to the worst by up to 37%.", "The strongest bonds set the cubic forces' share, which says little of a loosely held atom.", "The carriers' medians are weighted by the heat that each mode carries, and that of the free path needn't be the product of the other two. These medians follow whichever modes still carry the heat, so more scattering can raise them.", "The carriers' speed along a direction is only its part that way, and the figures that name no direction are of the mean.", "Branches are counted from the lowest at each wavevector.", "The phonons' mesh has 847 wavevectors, and a listed mode's share of the heat is that of all its equivalent wavevectors together. The modes nearest Γ also stand for the longer waves that the mesh misses, so their shares, and those of the lowest frequencies, depend on the mesh. The four-phonon rates are sampled at random, so the lifetime and share of a mode that is scattered mostly that way can be far off.", "Tunnelling between branches is in the conductivity, and is left out of the shares of the heat and of the medians.", "The grains' walls are taken to scatter every phonon. The values by axis within one grain have the bulk crystal's tunnelling.", "Wavevectors q are in the reciprocal axes of the conventional cell.", "The remaining notes are on the crystal's structure and ground state.", "The gap in r²SCAN+rVV10 is typically 20 to 30% too narrow, by our tests."], "caution": "Some of these results are doubtful; see the notes after them.", "values": {"conductivity_W_per_m_K": 3.6, "conductivity_by_axis_W_per_m_K": {"a": 5.0, "b": 5.0, "c": 0.65}, "isotopically_pure_conductivity_W_per_m_K": 3.6, "conductivity_in_100_nm_grains_W_per_m_K": 3.3, "conductivity_by_axis_within_one_100_nm_grain_W_per_m_K": {"a": 4.6, "b": 4.6, "c": 0.54}, "frequency_below_which_heat_is_carried_in_100_nm_grains_cm-1": {"50%": 103, "90%": 233}, "percent_of_heat_by_the_lowest_three_branches_in_100_nm_grains": 21, "lattice_thermal_diffusivity_mm2_per_s": 1.9, "isochoric_heat_capacity_MJ_per_m3_K": 1.88, "heat_carriers": {"median_free_path_nm": 4.9, "median_speed_km_per_s": 4.0, "median_lifetime_ps": 1.5, "percent_of_heat_capacity_that_carries_half_the_heat": 7.2}, "heat_carriers_along_the_best_direction": {"median_speed_km_per_s": 3.1, "median_lifetime_ps": 1.4, "percent_of_heat_capacity_that_carries_half_the_heat": 4.3}, "heat_carriers_along_the_worst_direction": {"median_speed_km_per_s": 1.6, "median_lifetime_ps": 4.9, "percent_of_heat_capacity_that_carries_half_the_heat": 0.25}, "frequency_below_which_heat_is_carried_cm-1": {"50%": 94, "90%": 232}, "percent_of_heat_by_frequency_cm-1": {"0 to 50": 17, "50 to 100": 35, "100 to 150": 14, "150 to 200": 14, "200 to 250": 12, "250 to 300": 3, "over 300": 5}, "percent_of_heat_by_branch": {"1": 3, "2": 11, "3": 8, "4": 13, "5": 5, "6": 1, "7 to 36": 59}, "modes_that_carry_the_most_heat": [{"branch": 4, "at": "q = (1/11, 0, 0)", "equivalent_wavevectors": 6, "frequency_cm-1": 41, "speed_km_per_s": 5.5, "lifetime_ps": 15, "percent_of_heat": 3.8}, {"branch": 4, "at": "q = (1/11, 0, 1/7)", "equivalent_wavevectors": 12, "frequency_cm-1": 42, "speed_km_per_s": 5.3, "lifetime_ps": 7.9, "percent_of_heat": 3.0}, {"branch": 2, "at": "q = (1/11, 1/11, 1/7)", "equivalent_wavevectors": 12, "frequency_cm-1": 41, "speed_km_per_s": 3.1, "lifetime_ps": 9.6, "percent_of_heat": 1.1}, {"branch": 3, "at": "q = (0, 0, 1/7)", "equivalent_wavevectors": 2, "frequency_cm-1": 18, "speed_km_per_s": 3.2, "lifetime_ps": 42, "percent_of_heat": 1.0}, {"branch": 4, "at": "q = (1/11, 0, 2/7)", "equivalent_wavevectors": 12, "frequency_cm-1": 45, "speed_km_per_s": 4.4, "lifetime_ps": 4.5, "percent_of_heat": 1.0}, {"branch": 7, "at": "q = (3/11, 2/11, 2/7)", "equivalent_wavevectors": 24, "frequency_cm-1": 92, "speed_km_per_s": 5.0, "lifetime_ps": 1.9, "percent_of_heat": 0.9}, {"branch": 5, "at": "q = (1/11, 0, 1/7)", "equivalent_wavevectors": 12, "frequency_cm-1": 56, "speed_km_per_s": 4.9, "lifetime_ps": 3.9, "percent_of_heat": 0.9}, {"branch": 7, "at": "q = (3/11, 2/11, 1/7)", "equivalent_wavevectors": 24, "frequency_cm-1": 91, "speed_km_per_s": 5.0, "lifetime_ps": 1.8, "percent_of_heat": 0.9}], "heat_capacity_weighted_anharmonic_linewidth_percent_of_frequency": 4.4, "that_linewidth_without_four_phonon_scattering_percent": 2.9, "cubic_forces_at_classical_thermal_displacements_percent_of_harmonic": 15, "four_phonon_percent_of_heat_carrying_phonons_scattering": 23, "tunnelling_percent_of_conductivity": 11}, "structure": {"cell": {"a": 5.252, "c": 8.805}, "sites": [["K", "1a", 0, 0, 0], ["As", "4h", "1/3", "2/3", 0.2908], ["O", "6i", 0.5, 0, 0.1799], ["Br", "1b", 0, 0, 0.5]], "relaxed_in": "r²SCAN+rVV10", "starting_structure": "a measured one from the Crystallography Open Database"}, "ground_state": {"method": "r²SCAN+rVV10", "program": "dft", "energy_above_hull_meV_per_atom": 0, "magnetic_order": "none"}, "notes_on_the_results": {"notes": ["The conductivity would be 32% higher without four-phonon scattering, and 3% lower in the relaxation-time approximation.", "Our own correction for the longest sound waves, which phono3py's mesh samples poorly, gives 4% of the conductivity.", "Tunnelling isn't calculated again for the mean values without four-phonon scattering, with one isotope of each element and in grains, but is held at 0.39 W/(m K).", "By the fitted force constants, the lowest optical mode at Γ is 36 cm⁻¹, moving the atoms mostly perpendicular to c, with 76% of its kinetic energy on As and 24% on O; and the lowest mode of the waves that double the cell, at A, is 23 cm⁻¹, moving the atoms mostly perpendicular to c, with 63% of its kinetic energy on As, 20% on O and 17% on Br. Under 40 cm⁻¹ the fit can be off by tens of cm⁻¹, and can hide a weak instability.", "At 300 K its phonons are strongly damped. Heat then also shifts their frequencies, which is left out, and can change the value by a third or more.", "A separate calculation of its harmonic spectrum, by frozen waves, found no imaginary mode at its own wavevectors."]}, "run_times": {"this_property": ["Drawing of randomly displaced supercells: 1 s on 4 vCPUs (Intel Xeon).", "r²SCAN+rVV10 single point, 60 runs: from 7 s (60 atoms, 4 k-points) to 19 s (60 atoms, 2×2×2 k-mesh) on 16 vCPUs (AMD EPYC), summing to 11 min.", "r²SCAN+rVV10 single point, 6 runs (36 atoms, 6 k-points): 14 to 17 s each on 4 vCPUs (AMD EPYC), summing to 95 s.", "r²SCAN DFPT permittivity and Born charges with their ground state (12 atoms, 75 k-points, further k-points of its own for the field's response): 13 s on 16 vCPUs (AMD EPYC).", "phono3py and FourPhonon, phonon Boltzmann transport with three-phonon scattering and randomly sampled four-phonon processes, after a fit of force constants to given forces (12 atoms, 847 three-phonon q-points): 3.6 min on 16 vCPUs (AMD EPYC).", "Together these used 4.2 vCPU-hours."]}}